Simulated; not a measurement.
{"formula": "FePdAu2", "space_group": "P4/mmm", "property": "magnetocrystalline anisotropy and orbital moments", "method": {"name": "r²SCAN with spin–orbit coupling, in the projected form, by second variation, summed by tetrahedra", "program": "dft", "known_error": "On 20 ferromagnetic metals in our tests, given their measured structures and orders, it had the measured easy direction for 16 and the anisotropy constant within a factor of two for 10, but another order can reverse its sign. r²SCAN has no unique form for spins that can tilt. On 60 random magnets with small cells, in the DFT code but with smearing, older PAW data and coarser k-meshes, the spin–orbit part in its multicollinear form, which we trust less, differed from the projected form's by a median of 21%, and had the other sign for 6. In the projected form, second variation came within 10% of self-consistent runs for 56 of the 58 of those that had both."}, "notes": ["The anisotropy field is 2K/M, the magnetic hardness is √(K/μ₀M²), and the bound on the energy product is for a coercivity as large as that field.", "With so heavy an element, second variation can be a third off a self-consistent result.", "The anisotropy is for 0 K, and includes the dipolar energy. We haven't tested the orbital moments against measurements.", "The remaining notes are on the crystal's structure and ground state.", "r²SCAN puts the magnetic metals Cr, Fe and Co too low in energy beside many of their compounds, so one that has been made can seem unstable, most of all where that element is among its competing phases.", "r²SCAN can give a metal moments that are too large, or that the real one lacks, and can choose the wrong order."], "structure": {"cell": {"a": 2.856, "c": 7.658}, "sites": [["Fe", "1a", 0, 0, 0], ["Pd", "1b", 0, 0, 0.5], ["Au", "2h", 0.5, 0.5, 0.2389]], "relaxed_in": "r²SCAN", "starting_structure": "a calculated one from the Alexandria database"}, "values": {"anisotropy_constant_MJ_per_m3": 0.47, "anisotropy_energy_meV_per_magnetic_atom": 0.18, "easy_axis": "c", "direction_is_clear_of_the_k_point_error": true, "anisotropy_field_T": 1.9, "magnetic_hardness_parameter": 1.23, "bound_on_the_energy_product_kJ_per_m3": 79, "spin_magnetisation_T": 0.63, "orbital_moments_μB": {"spins along c": {"Fe": 0.038, "Pd": 0.012, "Au": 0.022}, "spins along [110]": {"Fe": 0.001, "Pd": 0.001, "Au": 0.033}}}, "ground_state": {"method": "r²SCAN", "program": "dft", "energy_above_hull_meV_per_atom": 57, "magnetic_order": "ferromagnetic"}, "notes_on_the_results": {"notes": ["Spin–orbit coupling is added to the collinear state by second variation. In r²SCAN the spin moments within atomic spheres are Fe 3.29, Pd 0.09, Au 0.05 μB.", "The easy axis is c. Spins at right angles to it, along [110], cost 0.184 meV per magnetic atom more, so K = 0.47 MJ/m³, to within about 0.14 from the k-points and how they are summed.", "In meV per magnetic atom, the energy along [110] less that along c is made of +0.260 from spin–orbit coupling in second variation with smearing, +0.020 from removing the smearing and −0.095 from the dipolar fields between the atoms (without a sample's shape). Half the change in each element's spin–orbit energy is Fe +0.571, Pd +0.061, Au −0.413. That splits what two elements cause together equally between them, and would add up to the first part if second order were exact.", "Orbital moments are means over a site's atoms, projected on orthogonalised (Löwdin) atomic orbitals, in second variation, and positive where parallel to the atom's spin.", "The dipolar part is summed over the spin density of the run without spin–orbit coupling. It leaves out each atom's field on itself, taking an atom to be all the points that lie nearest to it. With touching spheres as the atoms, it would be −0.093 meV per magnetic atom, in place of −0.095.", "In its projected form, r²SCAN sees the spin density only along the direction that is being tested, so a tilt of the spins away from that direction has no exchange field.", "The finest k-mesh has 22,815 points. The directions' energies are summed on it by tetrahedra, which have no smearing but converge more slowly with the k-mesh. The density, the spin and orbital moments and the elements' shares have a Gaussian smearing of 0.1 eV. The PAW data and the cutoff, of 561 eV, are the defaults of the DFT code."]}, "run_times": {"this_property": ["r²SCAN single point (4 atoms, 845 k-points, spin-polarised): 25 s on 4 vCPUs (Intel Xeon).", "NumPy and SciPy, dipolar sum over the spin density: 2 s on 4 vCPUs (Intel Xeon).", "r²SCAN single point with force-theorem magnetic anisotropy, continued from the converged state, 2 runs (4 atoms, 845 k-points, spin-polarised): 3.6 min (6,760-point k-mesh for the non-self-consistent bands) and 5.5 min (22,815-point k-mesh for the non-self-consistent bands) on 4 vCPUs (Intel Xeon).", "Together these used 38 vCPU-minutes."]}}